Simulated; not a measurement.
{"formula": "SrHfS3", "space_group": "R-3", "property": "refractive index and optical absorption", "method": {"name": "r²SCAN+rVV10 by independent particles, moved to HSE06's gap, without excitons, local fields, phonons or spin–orbit coupling", "program": "dft", "known_error": "In our tests on 54 crystals with direct gaps over 1.2 eV, it missed the refractive index measured below the gap by 3% on average, while Abbe numbers were about a quarter too high, and absorption near the edge was often only half the measured."}, "notes": ["The onsets share the error of HSE06's gap. In our tests on 150 semiconductors to which it gave 1 to 4 eV, HSE06 missed the measured gap by 0.3 eV on average, and was up to about 1 eV too narrow in ionic ones.", "Coordinates of k are in the reciprocal axes of the conventional cell.", "The remaining notes are on the crystal's structure and ground state.", "The gap in r²SCAN+rVV10 is typically 20 to 30% too narrow, by our tests."], "caution": "The crystal's structure or ground state is in some doubt; see the notes after the results.", "structure": {"cell": {"a": 6.753, "c": 19.009}, "sites": [["Sr", "6c", 0, 0, 0.1353], ["Hf", "6c", 0, 0, 0.3394], ["S", "18f", 0.0089, 0.4043, 0.9215]], "relaxed_in": "r²SCAN+rVV10", "starting_structure": "a calculated one from the Alexandria database"}, "values": {"refractive_index_at_long_wavelengths": 2.38, "electronic_permittivity": 5.68, "refractive_index_at_589_nm": 2.53, "refractive_index_at_589_nm_by_polarisation": {"across c": 2.54, "along c": 2.51}, "birefringence_at_long_wavelengths": 0.024, "birefringence_at_589_nm": 0.031, "abbe_number": 12, "onset_of_direct_absorption_at_1_per_μm_eV": 3.5, "onset_above_band_gap_eV": 0.13, "onset_of_direct_absorption_at_10_per_μm_eV": 3.55, "direct_absorption_at_589_nm_per_μm": 0, "efficiency_of_an_ideal_solar_cell_0.5_μm_thick_by_direct_absorption_percent": 1.2}, "ground_state": {"method": "r²SCAN+rVV10", "program": "dft", "energy_above_hull_meV_per_atom": 65, "magnetic_order": "none"}, "notes_on_the_results": {"notes": ["Every transition is moved up by 0.62 eV, which makes the least direct gap 3.50 eV, as in HSE06. The band gap in HSE06 is 3.37 eV, and without phonons nothing is absorbed between the two.", "The transition across r²SCAN+rVV10's least direct gap, at a point near k = (0.02, 0.33, 0.03), is weak: its Kane energy 2|p|²/m is 0.71 eV, as a mean over polarisations (0.86 across c and 0.41 along c). The first transition at that point whose mean Kane energy is 1 eV or more lies 0.13 eV higher. But absorption is strong just above that gap, so the transition across the least direct gap doesn't describe the edge.", "Up to 10 eV, the mean ε₂, smoothed by 0.1 eV, has peaks of 8.6 at 4.6 eV and 7.6 at 7.2 eV.", "The remaining notes are on the crystal's structure and ground state.", "The crystal lies 65 meV per atom above another structure of this formula, one from OQMD in space group Pnma."]}, "run_times": {"this_property": ["HSE06 single point with band energies (10 atoms, 50 k-points, bands at 5 k-points): 23 s on 16 vCPUs (AMD EPYC).", "r²SCAN+rVV10 single point with independent-particle optics (10 atoms, 4×4×4 k-mesh, 120 bands, k·p interpolation between the k-points): 50 s on 4 vCPUs (AMD EPYC).", "r²SCAN+rVV10 single point with independent-particle optics (10 atoms, 4×4×4 k-mesh, 1 k-point for the optics, 41 empty bands): 34 s on 4 vCPUs (AMD EPYC).", "Together these used 12 vCPU-minutes."]}}